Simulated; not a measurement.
{"formula": "Ca5(PO4)3F", "space_group": "P6_3/m", "property": "Bader charges", "method": {"name": "r²SCAN, with Bader's analysis of the density", "program": "our DFT code", "known_error": "In our tests on over 100 crystals, our DFT code's and VASP's mean charges of an element differed by 0.01 e in the median, and by about 0.3 e at most, in perchlorates, where our DFT code's match a calculation with all the electrons."}, "notes": ["A Bader charge is not an oxidation state: in a salt it's usually smaller, and in an alloy it also counts how the atoms share the space.", "Our own script averages the atoms' charges, and gives any maximum of the density on a bond between two like atoms of a non-metal or metalloid to those atoms.", "The remaining notes are on the crystal's structure and ground state.", "The gap in r²SCAN is typically 20 to 30% too narrow, by our tests."], "values": {"mean_charges_e": {"Ca": 1.66, "P": 3.87, "O": -1.59, "F": -0.85}, "mean_basin_volumes_Å3": {"Ca": 11.8, "P": 2.7, "O": 14.7, "F": 17.1}}, "structure": {"cell": {"a": 9.365, "c": 6.869}, "sites": [["Ca", "4f", "1/3", "2/3", 0.0009], ["Ca", "6h", 0.0053, 0.2478, 0.25], ["P", "6h", 0.3986, 0.3686, 0.25], ["O", "6h", 0.1576, 0.6727, 0.25], ["O", "6h", 0.5333, 0.1225, 0.25], ["O", "12i", 0.0856, 0.3415, 0.5696], ["F", "2a", 0, 0, 0.25]], "relaxed_in": "r²SCAN", "starting_structure": "a measured one from the Crystallography Open Database"}, "ground_state": {"method": "r²SCAN", "program": "our DFT code", "energy_above_hull_meV_per_atom": 0, "magnetic_order": "none"}, "run_times": {"this_property": ["Our DFT code, r²SCAN single point with Bader charges (42 atoms, 96 k-points): 31 s on 16 vCPUs (AMD EPYC)."]}}